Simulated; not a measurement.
{"material": "amorphous SiO₂/largely crystalline HfO₂ with an oxide layer of 50% Po and 50% Ti", "family": "dipole layers between amorphous silica and largely crystalline hafnia", "design": {"dopant": "Po", "codopant": "Ti", "share": 50}, "added_cations_1e14_per_cm2": {"Po": 3.63, "Ti": 3.63}, "method": "Learned potentials made this structure. NEP89 quenched the two films, and PET-MAD relaxed them, and then, with every mass set to 25 u, melted the middle of the stack at 5000 K, held it at 3200 K for 4.5 ps, cooled it to 1400 K in 9 ps and then to 100 K, and relaxed it. r²SCAN at 500 eV (PAW, Γ point, dipole correction) then relaxed it for up to 12 steps, towards 0.12 eV/Å. Atoms tagged 0 stayed where the potentials put them, and those tagged 2 moved as one body. The undoped stacks' and crystalline oxides' values were calculated beforehand in the DFT code, with the same PAW files. A threshold shift is the vacuum step of a blank, which is the same stack with a layer of HfO₂, less this stack's.", "check_against_measurements": "This method missed its check: for six elements, differences between mean shifts were 0.32 V off, where 0.25 was allowed and predicting no change gives 0.44. That supports a large change's direction, and not its size. The other quantities are unchecked. No measured shift was compared for Po. Measured with Ti alone, in other stacks: about +0.25 V for 1 nm of its oxide (Maeng et al., Applied Physics Letters 96, 082905, 2010).", "limits": "There is no silicon channel, gate metal or fixed charge, and the layer was put at the interface by hand. The potentials have no explicit long-range electrostatics. PET-MAD's energies favour large dipoles more than r²SCAN's do, so it probably exaggerates differences between layers. The slab's free faces can set its gap. The melt's height is fixed by an assumed volume for each oxide, which the added thickness mostly repeats.", "note": "This is one small glass. Its step scatters from glass to glass by 0.6 to 1.2 V, depending on the layer, so only the mean of many is a prediction. A state's shares are as the DFT code divides it among the atoms, and another division would give other shares.", "zero_of_the_shifts": "The blank only adds HfO₂ to HfO₂, which should shift nothing, yet its vacuum step lies 0.26 ± 0.05 V from that of the stack with no layer, for an unknown cause. So the zero of these shifts is unsure by about that much, and those from the blank were mostly more negative than the measured ones.", "threshold_shift_of_all_cells_V": {"mean": -0.823, "standard_error": 0.069, "cells": 125, "mean_from_the_stack_with_no_layer": -0.55}, "r2SCAN": {"vacuum_step_hafnia_less_silica_eV": -1.111, "slab_gap_eV": 2.631, "highest_filled_state_shares": {"O": 0.94, "Si": 0.02, "Hf": 0.03, "Po": 0.0, "Ti": 0.01}, "lowest_empty_state_shares": {"O": 0.43, "Si": 0.0, "Hf": 0.04, "Po": 0.5, "Ti": 0.02}, "threshold_shift_V": -0.579, "largest_force_left_eV_per_angstrom": 0.26, "dopants": {"Po": {"effective_coordination_number": 3.42, "oxygen_bond_angstrom": 2.052, "share_of_its_oxygens_on_Si": 0.31, "share_of_its_oxygens_on_Hf": 0.54}, "Ti": {"effective_coordination_number": 4.5, "oxygen_bond_angstrom": 1.888, "share_of_its_oxygens_on_Si": 0.5, "share_of_its_oxygens_on_Hf": 0.44}}, "Si_O_Si_bridges": 41, "oxygens_on_one_Si": 14, "O_O_bonds": 0}, "structure_from_the_learned_potentials": {"cell_angstrom": [10.5, 10.5, 29.0], "elements": "O O O O O O O O O Si O O Si Si O Si Si Si O O O O O O O Si O O O O O Si O O O O O O O O O O Si Si Si O Si O O O Si O O O Si Si O O Si Si Si O Si O Si Si O O Si O Si Si O Hf O O O O O O O Hf Hf O O O Hf Hf O Hf O O O Hf Hf O Hf O O O Hf O O O O O O Hf O O O O Hf O O Hf O Hf Hf O O O O Hf O Hf O O O O O Hf O Hf Hf O Hf Hf O Hf O Hf O O O O Po Po O O O Ti O O Po O O Ti O Ti Po O O O O O O Ti", "tags": "100100010010101110101101110110001101111000110010000000101110111110110000222121121221112121122211111112121211212221111122122112111222221221222122111111111111111111111111", "positions_angstrom": [[1.191, 0.295, 10.163], [7.977, 2.748, 6.775], [0.426, 9.484, 7.357], [3.193, 9.797, 12.364], [2.584, 2.646, 5.647], [4.185, 0.449, 6.109], [9.515, 9.741, 5.171], [1.726, 5.856, 9.866], [2.039, 4.202, 7.674], [7.746, 1.691, 7.97], [10.132, 10.081, 12.26], [6.371, 1.012, 7.514], [2.447, 0.948, 9.38], [0.568, 9.525, 5.731], [5.41, 1.861, 10.819], [5.288, 5.1, 9.664], [1.479, 6.736, 11.222], [9.56, 9.828, 8.145], [6.476, 10.22, 10.127], [1.297, 8.131, 5.233], [8.508, 6.024, 10.089], [3.773, 0.096, 9.627], [8.597, 4.931, 5.533], [8.124, 6.688, 12.476], [7.593, 2.11, 9.509], [3.644, 0.588, 13.326], [0.085, 3.268, 6.145], [7.553, 4.166, 11.787], [6.009, 6.096, 10.771], [8.351, 9.051, 7.39], [9.152, 0.88, 7.975], [5.559, 10.349, 6.767], [0.991, 5.968, 16.301], [0.498, 6.014, 12.295], [2.138, 6.81, 7.409], [0.964, 8.221, 10.854], [9.552, 9.453, 9.706], [3.588, 2.052, 12.51], [2.509, 0.763, 14.47], [9.245, 4.48, 8.117], [2.243, 1.184, 7.8], [7.773, 6.522, 7.485], [7.506, 5.714, 11.345], [3.926, 8.359, 12.05], [9.147, 3.828, 6.609], [1.614, 5.299, 5.351], [4.034, 2.609, 11.044], [8.038, 7.598, 5.148], [1.598, 0.23, 5.398], [6.657, 4.666, 8.744], [1.607, 3.85, 6.155], [4.051, 5.562, 8.667], [10.165, 6.702, 6.514], [6.602, 9.758, 5.627], [6.855, 1.221, 10.641], [1.216, 6.734, 6.074], [6.346, 5.121, 14.066], [4.91, 7.986, 13.28], [5.053, 9.622, 9.584], [2.69, 1.112, 6.23], [7.156, 6.012, 15.242], [5.108, 0.167, 13.858], [9.265, 9.564, 13.567], [4.627, 8.419, 10.575], [0.231, 9.648, 10.803], [8.066, 5.465, 8.665], [2.791, 2.388, 10.037], [6.648, 9.818, 16.061], [8.619, 6.443, 6.112], [5.19, 9.317, 7.998], [2.451, 5.576, 8.422], [8.099, 9.102, 5.778], [5.615, 4.001, 22.035], [4.146, 7.501, 23.422], [2.85, 2.254, 23.797], [1.449, 3.793, 14.298], [5.292, 9.251, 23.848], [7.063, 5.766, 20.172], [1.716, 2.407, 20.018], [8.145, 4.002, 21.845], [4.484, 4.154, 10.781], [6.732, 5.751, 22.326], [1.481, 2.254, 22.322], [10.04, 7.477, 18.345], [3.401, 6.048, 15.363], [0.521, 9.139, 16.447], [1.482, 9.253, 22.32], [2.368, 4.262, 16.021], [0.043, 2.251, 23.849], [3.221, 0.506, 19.691], [7.181, 0.594, 18.157], [2.851, 9.256, 23.795], [2.849, 5.757, 23.796], [4.145, 0.501, 23.425], [8.557, 3.919, 19.763], [7.013, 2.145, 20.251], [3.264, 4.065, 19.71], [4.714, 3.974, 18.199], [4.296, 2.269, 20.023], [7.21, 3.822, 18.377], [5.847, 9.237, 18.418], [2.895, 7.503, 21.838], [1.79, 9.175, 20.15], [5.29, 5.75, 23.848], [2.087, 7.712, 17.997], [8.1, 5.754, 23.801], [1.723, 0.548, 18.356], [5.796, 2.285, 18.612], [0.365, 4.004, 22.036], [6.973, 9.345, 20.157], [0.366, 7.503, 22.035], [0.044, 9.253, 23.848], [9.396, 7.502, 23.428], [4.339, 9.261, 19.907], [2.173, 4.404, 18.043], [5.925, 5.753, 18.451], [9.556, 5.684, 19.956], [0.491, 9.342, 18.488], [4.144, 4.0, 23.426], [8.146, 0.503, 21.843], [9.533, 9.321, 19.944], [8.102, 2.254, 23.802], [8.147, 7.502, 21.843], [0.537, 5.708, 18.503], [4.73, 7.508, 18.138], [6.733, 2.253, 22.328], [1.101, 2.523, 16.548], [1.771, 5.841, 20.127], [6.548, 5.518, 16.602], [2.895, 0.503, 21.839], [5.617, 0.503, 22.035], [9.398, 0.501, 23.426], [0.367, 0.503, 22.031], [1.48, 5.754, 22.322], [3.292, 7.528, 19.697], [5.292, 2.252, 23.852], [6.733, 9.252, 22.325], [8.41, 0.491, 19.756], [5.619, 7.502, 22.034], [9.395, 4.002, 23.429], [8.101, 9.255, 23.8], [8.504, 7.473, 19.742], [2.893, 4.003, 21.841], [0.042, 5.753, 23.85], [4.336, 5.781, 19.962], [9.721, 0.574, 17.955], [0.694, 1.934, 14.584], [4.329, 5.198, 13.763], [9.974, 8.115, 13.938], [7.72, 1.301, 11.996], [7.596, 2.005, 15.749], [8.073, 0.49, 16.343], [4.669, 0.539, 18.185], [7.684, 9.391, 13.257], [1.885, 7.792, 15.924], [9.619, 2.12, 19.956], [10.146, 3.86, 18.32], [9.588, 6.415, 13.463], [9.448, 3.057, 13.61], [0.474, 2.105, 18.535], [7.526, 2.811, 13.419], [2.902, 7.057, 12.003], [9.314, 0.071, 14.845], [7.208, 7.606, 18.274], [8.727, 5.677, 14.928], [6.789, 7.538, 14.993], [4.062, 3.652, 15.046], [6.223, 9.124, 14.286]]}, "structure_after_r2SCAN": {"cell_angstrom": [10.5, 10.5, 29.0], "elements": "O O O O O O O O O Si O O Si Si O Si Si Si O O O O O O O Si O O O O O Si O O O O O O O O O O Si Si Si O Si O O O Si O O O Si Si O O Si Si Si O Si O Si Si O O Si O Si Si O Hf O O O O O O O Hf Hf O O O Hf Hf O Hf O O O Hf Hf O Hf O O O Hf O O O O O O Hf O O O O Hf O O Hf O Hf Hf O O O O Hf O Hf O O O O O Hf O Hf Hf O Hf Hf O Hf O Hf O O O O Po Po O O O Ti O O Po O O Ti O Ti Po O O O O O O Ti", "tags": "100100010010101110101101110110001101111000110010000000101110111110110000222121121221112121122211111112121211212221111122122112111222221221222122111111111111111111111111", "positions_angstrom": [[1.219, 0.371, 10.152], [7.977, 2.748, 6.775], [0.426, 9.484, 7.357], [3.263, 9.963, 12.316], [2.584, 2.646, 5.647], [4.185, 0.449, 6.109], [9.515, 9.741, 5.171], [1.777, 5.892, 9.892], [2.039, 4.202, 7.674], [7.746, 1.691, 7.97], [10.22, 10.15, 12.236], [6.371, 1.012, 7.514], [2.478, 1.001, 9.372], [0.568, 9.525, 5.731], [5.43, 1.912, 10.779], [5.315, 5.162, 9.64], [1.545, 6.832, 11.213], [9.56, 9.828, 8.145], [6.503, 10.275, 10.131], [1.297, 8.131, 5.233], [8.534, 6.14, 10.021], [3.822, 0.177, 9.608], [8.597, 4.931, 5.533], [8.185, 6.915, 12.362], [7.619, 2.144, 9.499], [3.723, 0.736, 13.3], [0.085, 3.268, 6.145], [7.693, 4.352, 11.73], [6.03, 6.2, 10.705], [8.351, 9.051, 7.39], [9.152, 0.88, 7.975], [5.559, 10.349, 6.767], [1.002, 6.332, 16.088], [0.523, 6.158, 12.284], [2.138, 6.81, 7.409], [1.054, 8.306, 10.79], [9.574, 9.482, 9.713], [3.665, 2.228, 12.507], [2.569, 0.897, 14.414], [9.245, 4.48, 8.117], [2.243, 1.184, 7.8], [7.773, 6.522, 7.485], [7.54, 5.892, 11.289], [3.977, 8.498, 12.045], [9.147, 3.828, 6.609], [1.614, 5.299, 5.351], [4.073, 2.681, 10.994], [8.038, 7.598, 5.148], [1.598, 0.23, 5.398], [6.657, 4.666, 8.744], [1.607, 3.85, 6.155], [4.051, 5.562, 8.667], [10.165, 6.702, 6.514], [6.602, 9.758, 5.627], [6.88, 1.279, 10.645], [1.216, 6.734, 6.074], [6.144, 5.406, 13.756], [5.002, 8.25, 13.25], [5.083, 9.678, 9.572], [2.69, 1.112, 6.23], [7.02, 6.162, 14.97], [5.198, 0.388, 13.826], [9.297, 9.679, 13.516], [4.638, 8.486, 10.555], [0.277, 9.709, 10.773], [8.066, 5.465, 8.665], [2.816, 2.451, 10.02], [6.737, 10.045, 16.011], [8.619, 6.443, 6.112], [5.19, 9.317, 7.998], [2.451, 5.576, 8.422], [8.099, 9.102, 5.778], [5.782, 4.432, 21.829], [4.312, 7.932, 23.216], [3.017, 2.685, 23.591], [1.604, 3.863, 14.085], [5.459, 9.682, 23.642], [7.214, 6.165, 19.961], [1.846, 2.886, 19.826], [8.312, 4.434, 21.639], [4.543, 4.217, 10.769], [6.899, 6.182, 22.119], [1.648, 2.685, 22.116], [10.091, 7.916, 18.097], [3.248, 6.208, 14.849], [0.849, 9.547, 16.224], [1.649, 9.684, 22.114], [2.29, 4.562, 15.88], [0.21, 2.682, 23.643], [3.358, 0.909, 19.481], [7.246, 1.011, 17.982], [3.018, 9.687, 23.588], [3.016, 6.188, 23.59], [4.312, 0.932, 23.219], [8.658, 4.374, 19.552], [7.17, 2.594, 20.028], [3.393, 4.492, 19.529], [4.814, 4.368, 18.058], [4.423, 2.663, 19.848], [7.322, 4.282, 18.145], [5.956, 9.627, 18.153], [3.062, 7.934, 21.631], [1.941, 9.586, 19.91], [5.457, 6.181, 23.641], [2.139, 7.932, 17.872], [8.267, 6.185, 23.595], [1.781, 0.988, 18.212], [5.895, 2.702, 18.426], [0.532, 4.435, 21.829], [7.136, 9.726, 19.909], [0.533, 7.934, 21.828], [0.211, 9.684, 23.642], [9.563, 7.934, 23.221], [4.488, 9.685, 19.689], [2.264, 4.808, 17.874], [6.021, 6.157, 18.23], [9.693, 6.144, 19.788], [0.598, 9.743, 18.286], [4.311, 4.431, 23.219], [8.312, 0.934, 21.637], [9.687, 9.738, 19.771], [8.268, 2.686, 23.596], [8.314, 7.933, 21.637], [0.648, 6.17, 18.363], [4.776, 7.954, 17.852], [6.9, 2.684, 22.121], [1.082, 2.871, 16.425], [1.925, 6.251, 19.956], [6.31, 5.779, 16.311], [3.062, 0.934, 21.633], [5.784, 0.934, 21.829], [9.565, 0.932, 23.22], [0.534, 0.934, 21.825], [1.647, 6.185, 22.115], [3.434, 7.951, 19.51], [5.459, 2.683, 23.646], [6.9, 9.683, 22.119], [8.521, 0.881, 19.549], [5.786, 7.933, 21.828], [9.562, 4.433, 23.223], [8.268, 9.686, 23.594], [8.595, 7.904, 19.531], [3.06, 4.434, 21.635], [0.209, 6.184, 23.644], [4.493, 6.224, 19.738], [9.757, 0.86, 17.697], [0.79, 2.071, 14.517], [4.172, 4.977, 13.583], [9.952, 8.228, 13.966], [7.719, 1.445, 12.006], [7.799, 2.254, 15.568], [8.205, 0.746, 16.249], [4.747, 0.972, 17.955], [7.731, 9.58, 13.121], [2.075, 8.074, 15.8], [9.745, 2.512, 19.71], [10.248, 4.324, 18.153], [9.586, 6.553, 13.417], [9.661, 3.052, 13.378], [0.61, 2.576, 18.405], [7.723, 3.015, 13.337], [2.958, 7.182, 12.012], [9.367, 0.215, 14.756], [7.275, 7.945, 18.052], [8.548, 5.589, 14.652], [7.005, 7.747, 14.838], [4.076, 3.8, 15.213], [6.306, 9.309, 14.198]]}, "run_times": ["melt and quench of 2 cells with the learned potential PET-MAD, 64 runs (168 atoms): 2,137 to 4,847 s each on 4 vCPUs (AMD EPYC, Intel Xeon).", "r²SCAN relaxation, 127 runs (168 atoms): 443 to 2,405 s each on 16 vCPUs (AMD EPYC, Intel Xeon).", "HSE06 single point, 4 runs (168 atoms): 873 to 1,854 s each on 16 vCPUs (AMD EPYC, Intel Xeon)."]}